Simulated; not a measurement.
{"formula": "YSc2AgN", "space_group": "P4/mmm", "property": "optical response and colour of a metal", "method": {"name": "r²SCAN", "program": "dft", "known_error": "In our tests on 21 metals, its reflectance near 633 nm missed the measured one by 4 percentage points in the median, but by 19 to 28 in copper, TiN and AuAl₂, and in an earlier test by 38 in VN."}, "notes": ["The spectrum is that of independent particles, without local fields or spin–orbit coupling. The free electrons' damping isn't calculated, but taken as 0.1 eV. The transitions between bands are smeared by 0.1 eV, and their lifetimes, which would smooth peaks and dips, are left out.", "A reflectance is a flat surface's at normal incidence, and the colour is that of its mirror reflection in daylight. They and ε are means over polarisations. The film is free-standing and has that mean ε, and the sunlight is AM1.5G. The sphere is far smaller than the wavelength, and a value for a range is a mean over photon energy. The dip is the lowest clear local minimum from 390 to 750 nm, and its place is only rough.", "r²SCAN puts the filled d bands of Ag too high, so any transitions from them begin too low, in a true metal by some tenths of an eV. These are the figures of the magnetic order that is given, and can change much with that order. The plasma energy and colour can be far off if the moments are false.", "The lowest plasmon is taken as the first energy at which ε₁ rises through zero with an ε₂ under 2, or under 5 if that zero is sharp. The strongest peak of energy loss can lie far higher. Over 8 eV ε₁ often grazes zero, so the plasmon can be many eV wide, and another zero could have counted. Its energy hasn't been tested against measurement."], "caution": "The crystal's structure or ground state is in some doubt; see the notes after the results.", "structure": {"cell": {"a": 4.41, "c": 4.836}, "sites": [["Y", "1a", 0, 0, 0], ["Sc", "2e", 0, 0.5, 0.5], ["Ag", "1c", 0.5, 0.5, 0], ["N", "1b", 0, 0, 0.5]], "relaxed_in": "r²SCAN", "starting_structure": "a calculated one from the Alexandria database"}, "values": {"unscreened_plasma_energy_of_free_electrons_eV": 2.33, "least_unscreened_plasma_energy_over_polarisations_eV": 1.96, "polarisation_of_plasmon_and_onset": "across c", "lowest_plasmon_eV": 12.46, "interband_onset_eV": null, "reflectance_percent": {"450 nm": 42, "550 nm": 43, "633 nm": 41, "650 nm": 41}, "permittivity_at_633_nm": {"ε1": 5.1, "ε2": 13}, "dip_in_reflectance": {"wavelength_nm": 410, "reflectance_percent": 33}, "interband_ε2": {"0.5 eV": 34, "0.75 eV": 21, "1 eV": 15, "1.25 eV": 15, "1.5 eV": 13, "2 eV": 12, "3 eV": 7.6, "5 eV": 7.6}, "colour_CIELAB": {"L*": 71, "a*": -3, "b*": 1, "C*": 3}, "sunlight_absorbed_by_an_opaque_piece_percent": 55, "daylight_through_a_10_nm_film_percent": 34, "width_of_hyperbolic_range_eV": 0.0, "absorption_of_a_small_sphere_in_water_um2_per_um3": {"400 to 700 nm": 18, "700 to 1350 nm": 7.7}, "mean_interband_ε2_from_800_to_2500_nm": 18}, "ground_state": {"method": "r²SCAN", "program": "dft", "energy_above_hull_meV_per_atom": 70, "magnetic_order": "ferromagnetic"}, "notes_on_the_results": {"notes": ["The free electrons' plasma energy is 2.33 eV (2.5 across c and 2.0 along c). The plasmon is given for light polarised across c, where the crystal conducts best. That polarisation's ε₁ first rises through zero at 1.11 eV, but with an ε₂ of 15 that is too damped to count as a plasmon. The lowest zero that is sharp, or has little loss, is the plasmon at 12.46 eV. By axis, the lowest plasmons are: none under 8 eV (a zero at 1.11 eV is too damped) across c and 7.73 eV (a zero at 0.38 eV is too damped) along c.", "Up to 8 eV, the mean ε₂ of the transitions between bands has local peaks of 10 at 3.4 eV and 7.7 at 5.0 eV. For light polarised across c, the ε₂ of the transitions between bands is already over 1 at 0.3 eV, the lowest energy that is looked at, so no onset is given. A clear window, in which it stays under 1 just above the plasmon, is looked for only where the plasmon lies under 5 eV.", "At 633 nm, depending on the polarisation, it reflects 39% across c and 45% along c, a contrast of 6 points.", "Between 0.5 and 5 eV, a small sphere of it in water absorbs with its most prominent peak at 4.12 eV, where its cross-section for each volume is 56 μm² per μm³ and ε is −0.11 + 4.9i. The sphere's plasmon needs ε₁ near −3.5 and a small ε₂.", "From 0.39 eV to 1.10 eV, ε₁ is negative for one polarisation and positive for another, and that is the widest of several such stretches. But to count as hyperbolic it has to be larger in size than ε₂ in both, and no such range is 0.05 eV wide. Within that stretch it comes nearest at 0.72 eV, where ε is −9.2 + 27i across c and 8.6 + 17i along c.", "The remaining notes are on the crystal's structure and ground state.", "DFT often gives a metal weak moments that the real one lacks, so this one's may not be real."]}, "run_times": {"this_property": ["r²SCAN single point with independent-particle optics (5 atoms, 896 k-points, 448-point k-mesh for the optics, 73 bands, k·p interpolation between the k-points, spin-polarised): 60 s on 4 vCPUs (AMD EPYC)."]}}